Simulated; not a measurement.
{"formula": "CsRh(SeO4)2", "space_group": "P-3", "property": "refractive index and optical absorption", "method": {"name": "r²SCAN by independent particles, moved to HSE06's gap, without excitons, local fields, phonons or spin–orbit coupling", "program": "dft", "known_error": "In our tests on 54 crystals with direct gaps over 1.2 eV, it missed the refractive index measured below the gap by 3% on average, while Abbe numbers were about a quarter too high, and absorption near the edge was often only half the measured."}, "notes": ["If this gap lies between the filled and the empty d levels of Rh, excitations within that shell can absorb light far below it.", "The onsets share the error of HSE06's gap. In our tests on 13 compounds of Ru, Rh or Os without moments, to which it gave under 2.3 eV, HSE06's gap was always wider than the measured one, by 0.35 eV on average.", "Coordinates of k are in the reciprocal axes of the conventional cell.", "The remaining notes are on the crystal's structure and ground state.", "In our tests on compounds of Rh, Ir, Pd, Pt or Au with oxygen or a halogen, the gap in r²SCAN was typically 30 to 50% narrower than HSE06's, which may itself be too wide."], "values": {"refractive_index_at_long_wavelengths": 1.84, "electronic_permittivity": 3.39, "refractive_index_at_589_nm": 1.88, "refractive_index_at_589_nm_by_polarisation": {"across c": 1.9, "along c": 1.86}, "birefringence_at_long_wavelengths": 0.033, "birefringence_at_589_nm": 0.042, "abbe_number": 27, "onset_of_direct_absorption_at_1_per_μm_eV": 4.01, "onset_above_band_gap_eV": 0.17, "onset_of_direct_absorption_at_10_per_μm_eV": 4.23, "direct_absorption_at_589_nm_per_μm": 0, "efficiency_of_an_ideal_solar_cell_0.5_μm_thick_by_direct_absorption_percent": 0.1}, "structure": {"cell": {"a": 4.953, "c": 9.198}, "sites": [["Cs", "1a", 0, 0, 0], ["Rh", "1b", 0, 0, 0.5], ["Se", "2d", "1/3", "2/3", 0.3132], ["O", "2d", "1/3", "2/3", 0.1369], ["O", "6g", 0.0206, 0.3353, 0.3674]], "relaxed_in": "r²SCAN", "starting_structure": "a calculated one, made by putting other elements into a structure from the Materials Project or the Crystallography Open Database and relaxing it with the learned potential PET-OMat"}, "ground_state": {"method": "r²SCAN", "program": "dft", "energy_above_hull_meV_per_atom": 0, "magnetic_order": "none"}, "notes_on_the_results": {"notes": ["Every transition is moved up by 1.63 eV, which makes the least direct gap 3.87 eV, as in HSE06. The band gap in HSE06 is 3.84 eV, and without phonons nothing is absorbed between the two.", "The transition across r²SCAN's least direct gap, at a point near k = (0.26, 0.13, 0.45), is forbidden or nearly so: its Kane energy 2|p|²/m is under 0.01 eV. No transition at that point up to 3.0 eV higher has a mean Kane energy of 1 eV.", "Some polarisation reaches 1 per μm at 4.00 eV, and at 4.26 eV all of them do, a spread of 0.25 eV. By axis, it is first reached at 4.00 eV across c and 4.26 eV along c.", "Up to 11 eV, the mean ε₂, smoothed by 0.1 eV, has peaks of 1.2 at 4.4 eV, 4.5 at 6.0 eV, 4.8 at 6.9 eV and 1.9 at 8.8 eV."]}, "run_times": {"this_property": ["HSE06 single point with band energies (12 atoms, 75 k-points, bands at 5 k-points): 38 s on 16 vCPUs (Intel Xeon).", "r²SCAN single point with independent-particle optics (12 atoms, 96 k-points, 99 bands, k·p interpolation between the k-points): 37 s on 4 vCPUs (Intel Xeon).", "r²SCAN single point with independent-particle optics (12 atoms, 96 k-points, 1 k-point for the optics, 24 empty bands): 15 s on 4 vCPUs (Intel Xeon).", "Together these used 14 vCPU-minutes."]}}